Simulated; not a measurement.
{"property": "how strain changes a hop's barrier", "host": "rock-salt MgO", "formula": "MgO", "defect": "an interstitial Pd", "symbol": "Pd_i", "method": "Plane-wave PAW DFT, in a supercell of 160 sites with one k-point away from Γ, Gaussian smearing of 0.01 eV and no symmetry, at 0 K and without vibrations, dispersion or spin–orbit coupling. The starts are the lowest form and the highest saddle of the lowest path for long-range travel that a search with elastic bands had found in r²SCAN, without strain and with an older build. r²SCAN relaxed the atoms to 0.005 eV/Å without strain, and to 0.01 at each strain of the series. The saddle, to twice those forces, came from a minimum-mode search that tested its curvature and order once but not its ends, and was mostly followed by relaxations across that mode and our own Newton steps along it. HSE06 and PBEsol each moved the atoms again, without strain. Each method has its own lattice and elastic constants, and its cutoff's middle is 570 eV in r²SCAN, 510 eV in HSE06 and 510 eV in PBEsol. Each relaxed cell was searched for lower electronic states. A strained one starts from the unstrained structure and magnetic order, so another form may come lower under strain. Dipoles come from the stress less the perfect supercell's, averaged over the defect's own symmetry. Charged formation energies have Kumagai and Oba's correction, with r²SCAN's static permittivity and its slope in the strain. Their dipoles take the band edge's own slope, in place of the program's estimated offset. A barrier is a plain difference of energies.", "known_error": "This kind missed its check against measurements. The main methods missed five measured migration volumes, all small, by 93% of their mean size on average. Only one was in a host with a gap, germanium, where r²SCAN has the right sign but over twice the size. No saddle's anisotropy was checked. A migration volume can depend on the supercell's size, mostly in oxides and Ge. In r²SCAN a larger supercell changed 13 of 77 migration volumes by over 10% and 0.5 Å³, with a median of 19% among those. Ten of them were among the 32 in oxides, and two among the five in Ge.", "definitions": "Strain and stress are positive in tension. The conventional cell's a lies along x and its b in the plane of x and y, and tensors are listed as xx, yy, zz, yz, xz and xy. The elastic dipole is minus the formation energy's slope in the strain, with the atoms' chemical potentials fixed. The relaxation volume is that energy's slope in the pressure, where 1 Å³ is 6.24 meV/GPa. It's the crystal's change of volume at a fixed number of sites. An atom's listed neighbours are only its nearest, and may leave out bonds that are over about a tenth longer. A charged defect's values depend on where its electrons go, and have the Fermi level tied to the valence band's top unless they name the conduction band. Where a strain splits either edge, dipoles and slopes take its mean. The barrier is the saddle's energy over the lowest form's, which needn't lie beside it, and leaves out the defect's formation. The migration dipole is the saddle's less the mean over the lowest form's orientations, and a positive migration volume means that pressure raises the barrier. Under biaxial strain the crystal is a film on the named plane with a free face, and under uniaxial stress a bar along the named direction with free sides, both by linear elasticity. Planes or directions that are alike in r²SCAN are listed apart where another method tells them apart. They may be alike only by chance. Otherwise that method's state has less symmetry, or a slight distortion was averaged away in r²SCAN, and then which of them is singled out is arbitrary. Slopes are for the printed orientation under each equivalent plane or direction. The series takes at each sign the one that lowers the energy most, as if the defect could turn, and does so for the form and the saddle separately, so it gives the easiest copy of this hop, which needn't be enough for long-range travel. The barrier's slopes hold only while a strain splits the lowest form's orientations by less than kT.", "notes": ["This charge needn't be the stable one at a given Fermi level.", "In r²SCAN the program doubted the state or energy of the saddle (changed_orbitals).", "In r²SCAN the search for lower electronic states lowered the saddle by 0.10 eV, and the values are for that lower state.", "At some strains the program doubted the state or energy of the saddle (lower_energy_magnetic_state).", "The series has no value for the saddle at a biaxial strain of +1%, a biaxial strain of +2% and a uniaxial strain of +1%, since its run didn't finish."], "host_crystal": {"space_group": "Fm-3m", "a_b_c_Å": {"r²SCAN": [4.204, 4.204, 4.204], "HSE06": [4.202, 4.202, 4.202], "PBEsol": [4.215, 4.215, 4.215]}, "volume_per_atom_Å3": {"r²SCAN": 9.29, "HSE06": 9.27, "PBEsol": 9.36}, "bulk_modulus_GPa": {"r²SCAN": 167, "HSE06": 167, "PBEsol": 157}, "elastic_constants_in_r²SCAN_GPa": {"C11": 310, "C12": 95, "C44": 157}, "band_gap_eV": {"r²SCAN": 5.69, "HSE06": 6.55, "PBEsol": 4.62}, "gap_under_pressure_meV_per_GPa": {"r²SCAN": 61.2, "HSE06": 64.5, "PBEsol": 61.0}}, "lowest_form": {"charge": 2, "net_spin_μB": 0, "structure_in_r²SCAN": {"point_group_within_0.1_Å": "2/m", "in_words": "One Pd lies between the sites, with 2 O at 1.91 Å, 2 O at 2.19 Å, 2 Mg at 2.20 Å and 4 Mg at 2.66 Å. One Mg has 2 O at 1.85 Å, 2 O at 2.00 to 2.10 Å, 1 Pd at 2.20 Å, 1 Mg at 2.51 Å and 2 Mg at 2.67 Å, and lies 0.73 Å from a site of Mg, which in the perfect crystal has 6 neighbours at a mean 2.10 Å. The host's other largest moves are Mg by 0.72 Å, O by 0.43 Å, O by 0.43 Å and O by 0.40 Å.", "nearest_atoms_Å": ["Mg 0.09 0.78 0.77", "Pd -0.09 -0.78 -0.77", "O -0.07 2.56 0.30", "O -0.07 0.30 2.55", "O -0.09 0.58 -2.12", "O -0.09 -2.14 0.58", "O 2.00 0.36 0.36", "O -1.82 0.16 0.16", "O 1.65 -1.72 -1.71", "Mg -0.27 -2.33 -2.32", "Mg -0.09 2.54 2.54", "Mg -2.20 0.34 -1.94", "Mg -2.21 -1.95 0.33", "Mg 2.03 -1.89 0.40", "Mg 2.03 0.39 -1.88", "Mg 2.07 0.27 2.48", "Mg 2.08 2.48 0.28"]}, "Bader_charges_and_volumes_in_r²SCAN": "Pd +0.53 e and 13.0 Å³; Mg +1.70 e and 4.2 Å³; the perfect host's Mg +1.74 e and 4.4 Å³; the perfect host's O -1.74 e and 14.1 Å³", "elastic_dipole_eV": {"r²SCAN": [16.0, 40.8, 40.8, 0.5, 6.1, 6.1], "HSE06": [16.1, 40.4, 40.4, 0.5, 6.3, 6.3], "PBEsol": [15.8, 39.0, 39.0, 1.0, 6.0, 6.0]}, "relaxation_volume_Å3": {"r²SCAN": 31.3, "HSE06": 31.0, "PBEsol": 31.8}, "relaxation_volume_with_the_Fermi_level_at_the_conduction_band_Å3": {"r²SCAN": 50.9, "HSE06": 51.7, "PBEsol": 51.4}}, "saddle": {"charge": 2, "net_spin_μB": 0, "structure_in_r²SCAN": {"point_group_within_0.1_Å": "m", "in_words": "One Pd has 3 O at 1.98 to 2.01 Å, 1 Mg at 2.23 Å and 3 Mg at 2.53 to 2.59 Å, and lies 0.79 Å from a site of Mg, which in the perfect crystal has 6 neighbours at a mean 2.10 Å. One Mg lies between the sites, with 3 O at 1.85 to 1.86 Å, 1 O at 2.01 Å, 1 Pd at 2.23 Å and 3 Mg at 2.32 to 2.34 Å. The host's other largest moves are Mg by 0.37 Å, Mg by 0.35 Å and Mg by 0.35 Å. The largest moments, in μB, are 0.10 on O.", "nearest_atoms_Å": ["Mg -0.66 -0.67 0.59", "Pd 0.66 0.67 -0.59", "O -2.07 0.20 -0.23", "O 0.20 -2.08 -0.22", "O 0.21 0.21 1.98", "O 0.07 2.52 -0.17", "O 2.50 0.06 -0.18", "O -1.82 -1.83 1.78", "O 0.17 0.15 -2.47", "Mg -2.15 -2.17 -0.37", "Mg 0.34 -2.16 2.09", "Mg -2.15 0.34 2.09", "Mg 2.43 2.44 -0.21", "Mg 0.16 2.41 -2.44", "Mg 2.41 0.15 -2.43"]}, "Bader_charges_and_volumes_in_r²SCAN": "Pd +0.47 e and 14.2 Å³; Mg +1.67 e and 4.2 Å³", "elastic_dipole_eV": {"r²SCAN": [32.9, 32.9, 27.6, -0.4, -0.4, -1.2], "HSE06": [33.8, 33.8, 23.1, -0.3, -0.3, -1.9], "PBEsol": [28.3, 35.7, 28.3, -0.4, -3.3, 0.4]}, "relaxation_volume_Å3": {"r²SCAN": 30.0, "HSE06": 29.0, "PBEsol": 31.3}, "relaxation_volume_with_the_Fermi_level_at_the_conduction_band_Å3": {"r²SCAN": 49.6, "HSE06": 49.7, "PBEsol": 50.8}}, "hop": {"largest_moves_between_its_ends": "Pd by (1.1, 0.0, 1.1) Å", "barrier_eV": {"r²SCAN": 0.9, "HSE06": 1.0, "PBEsol": 1.01}, "migration_dipole_eV": {"r²SCAN": [0.3, 0.3, -5.0, -0.4, -0.4, -1.2], "HSE06": [1.4, 1.4, -9.3, -0.3, -0.3, -1.9], "PBEsol": [-3.0, 4.4, -3.0, -0.4, -3.3, 0.4]}, "migration_volume_Å3": {"r²SCAN": -1.4, "HSE06": -2.1, "PBEsol": -0.6}, "slopes_of_the_barrier": {"meV_per_%_of_biaxial_strain": {"(0 0 1)": {"r²SCAN": -37, "HSE06": -87, "PBEsol": -32}, "(0 1 0)": {"r²SCAN": 48, "HSE06": 87, "PBEsol": 87}, "(1 0 0)": {"r²SCAN": 48, "HSE06": 87, "PBEsol": -32}}, "meV_per_%_of_strain_under_uniaxial_stress": {"[1 1 0]": {"r²SCAN": -5, "HSE06": -22, "PBEsol": -19}, "[1 -1 0]": {"r²SCAN": -30, "HSE06": -62, "PBEsol": -11}, "[1 0 -1]": {"r²SCAN": 19, "HSE06": 38, "PBEsol": 6}, "[0 1 1]": {"r²SCAN": 27, "HSE06": 45, "PBEsol": -11}, "[1 0 1]": {"r²SCAN": 27, "HSE06": 45, "PBEsol": 76}, "[0 1 -1]": {"r²SCAN": 19, "HSE06": 38, "PBEsol": -19}}}, "classical_rates_with_an_assumed_prefactor_of_1e13_per_s": {"at_400_°C": {"log10_of_hops_per_s": {"r²SCAN": 6.3, "HSE06": 5.5, "PBEsol": 5.4}, "factor_at_1_GPa_of_pressure": {"r²SCAN": 1.2, "HSE06": 1.2, "PBEsol": 1.1}, "range_of_the_methods_in_decades": 0.8}}}, "agreement_of_the_methods": "Each of the defect's volumes and slopes has 3 methods. Of the 14 that aren't close to zero, they differ on the sign of 3 (the biaxial slope for the barrier on (1 0 0), the uniaxial slope for the barrier on [0 1 1] and the uniaxial slope for the barrier on [0 1 -1]), and their range is a median 68% of the largest size.", "series_in_r²SCAN": {"hydrostatic_pressure": {"volume_change_%": [-1.5, 0.0, 1.5], "pressure_GPa": [2.58, 0.0, -2.42], "lowest_form": {"mean_distance_from_Pd_to_its_2_nearest_O_Å": [1.908, 1.914, 1.921]}, "saddle": {"mean_distance_from_Pd_to_its_3_nearest_O_Å": [1.992, 1.992, 1.987]}, "barrier_eV": [0.879, 0.901, 0.921]}, "biaxial_strain_on_(0 0 1)_unless_another_is_named": {"strain_%": [-2.0, -1.0, 0.0, 1.0, 2.0], "stress_GPa": [-7.88, -3.7, 0.0, 3.26, 6.12], "volume_change_per_unit_strain": 1.39, "lowest_form": {"plane": ["(0 0 1)", "(0 0 1)", null, "(1 0 0)", "(1 0 0)"], "mean_distance_from_Pd_to_its_2_nearest_O_Å": [1.908, 1.911, 1.914, 1.926, 1.937]}, "saddle": {"plane": ["(0 1 0)", "(0 1 0)", null, null, null], "mean_distance_from_Pd_to_its_3_nearest_O_Å": [2.032, 1.987, 1.992, null, null]}, "barrier_eV": [0.958, 0.962, 0.901, null, null]}, "uniaxial_stress_along_[1 1 0]_unless_another_is_named": {"strain_%": [-1.0, 0.0, 1.0], "stress_GPa": [-3.4, 0.0, 3.19], "volume_change_per_unit_strain": 0.66, "lowest_form": {"direction": ["[1 -1 0]", null, "[0 1 1]"], "mean_distance_from_Pd_to_its_2_nearest_O_Å": [1.913, 1.914, 1.917]}, "saddle": {"direction": ["[0 1 1]", null, null], "mean_distance_from_Pd_to_its_3_nearest_O_Å": [1.98, 1.992, null]}, "barrier_eV": [0.995, 0.901, null]}}, "run_times": ["r²SCAN relaxation and search for lower states of the perfect supercell, in the DFT code (160 atoms): 104 s on 8 vCPUs (AMD EPYC).", "r²SCAN relaxation and search for lower states, in the DFT code (161 atoms): 263 s on 8 vCPUs (AMD EPYC 9755).", "r²SCAN relaxations and searches for lower states under strain of the perfect supercell, in the DFT code, 6 runs (160 atoms): 140 to 324 s each on 8 vCPUs (AMD EPYC).", "r²SCAN relaxations and searches for lower states under strain, in the DFT code (161 atoms): 1,731 s on 8 vCPUs (AMD EPYC 9755).", "r²SCAN saddle search and search for lower states, in the DFT code (161 atoms): 3,860 s on 8 vCPUs (AMD EPYC 9755).", "r²SCAN saddle searches and searches for lower states under strain, in the DFT code (161 atoms): 24,675 s on 8 vCPUs (AMD EPYC 9755).", "HSE06 relaxation and search for lower states of the perfect supercell, in the DFT code (160 atoms): 27 s on one H100.", "HSE06 relaxation and search for lower states, in the DFT code (161 atoms): 31 s on one H100.", "HSE06 saddle search and search for lower states, in the DFT code (161 atoms): 191 s on one H100.", "PBEsol relaxation and search for lower states of the perfect supercell, in the DFT code (160 atoms): 60 s on 8 vCPUs (AMD EPYC).", "PBEsol relaxation and search for lower states, in the DFT code (161 atoms): 112 s on 8 vCPUs (AMD EPYC 9755).", "PBEsol saddle search and search for lower states, in the DFT code (161 atoms): 2,147 s on 8 vCPUs (AMD EPYC 9755)."]}